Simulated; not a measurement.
{"property": "capture of carriers at a defect's level", "host": "α-Al₂O₃", "formula": "Al2O3", "space_group": "R-3c", "defect": "Zn on a site of Al next to Zr on a site of Al", "symbol": "Zn_Al–Zr_Al", "level": "(-1/-2)", "method": "Every value is calculated by DFT, and not measured, in our plane-wave PAW DFT code. Each is under its method's name: the screened hybrid HSE06; DD-r²SCAN, which is r²SCAN with a share of 1/ε∞ = 0.322 of unscreened exact exchange; the middle-range hybrid HISS; or plain r²SCAN, whose gap is too narrow. The cell has 190 sites, on r²SCAN's lattice, with one mean-value k-point and smooth cutoffs centred on 510 eV (HSE06 and HISS) and 540 eV (DD-r²SCAN and r²SCAN). Each charge's start came from a search of many sites, shapes and spins in r²SCAN and HSE06, on an earlier build. HSE06 relaxed those starts. To find two states that a downhill path joins, one charge's structure is then given the other charge and relaxed. Each method relaxed both states at those spins, and followed each along the line through the minima, with closed shells kept unpolarised. Lower electronic states were searched for at both minima's structures, and not at the other points. The points take a looser SCF tolerance than the default, which moved a test's energy by under 0.2 meV. Where the carrier leaves its orbital on the defect, the difference of the two curves is extended as a straight line. Levels have Kumagai and Oba's correction (Phys. Rev. B 89, 195205), and count from that method's own band edges. The ions beyond the cell are added, as a second vibration that a point charge displaces, to the relaxation energies, Huang–Rhys factors, light, barriers and cross-sections. Cross-sections follow Alkauskas, Yan and Van de Walle (Phys. Rev. B 90, 075202), on each method's anharmonic curves. All take HSE06's electron–phonon coupling with the bands within 26 meV of the edge, uncorrected for the cell's charge, and a point charge's Sommerfeld factor at HSE06's harmonic mean mass. That analysis is by our own code. There is no spin–orbit coupling, dispersion term, vibrational entropy or narrowing of the gap by vibrations.", "lab_check": {"result": "This kind missed most of the marks that were set before it was compared with measurements. Only its levels passed. The figures are HSE06's, mostly for Si, Ge and GaN, and no gate oxide or silicon nitride was checked.", "levels": "Passed in HSE06 and DD-r²SCAN, and missed in the other two. 55 of 57 were found, and missed by 0.13 eV on average (10% of the gap), and by up to 0.67. DD-r²SCAN's missed by 0.13, HISS's by 0.18 and r²SCAN's by 0.28. Differences within a host missed by 0.14 eV, which is 90% of their mean size, though those over 0.2 eV had the right sign in 93% of pairs. The only three in oxides (Ga₂O₃ and ZnO) were all about 0.4 eV too shallow (34 to 71% of their depth). HSE06's gaps of GaN and AlN are 8% too narrow, and the other hybrids' 5 to 16% too wide. Oxides' gaps may be further off.", "relaxation_energies": "Missed. 20 were too large by 0.17 eV on average (53% of the measured mean), as an offset and not a factor, and the other hybrids' were larger still. In GaN about 0.07 eV of that comes from how the measured ones are defined. Changes within a host were good to 28%, and those over 0.1 eV had the right sign in 96% of pairs. Ten phonon energies were 37% too low, largely as they leave out the ions beyond the cell.", "light": "Missed. All 16 energies were too low, by 0.45 eV on average (17%; DD-r²SCAN's missed by 12% and HISS's by 11%) and by up to 1.3 in ZnO, though changes over 0.2 eV within a host all had the right sign. Ten widths in GaN were within 11% on average, but their order was unreliable.", "cross_sections": "Missed badly. 30 of 44 got a value. The 16 that release under three times their relaxation energy were off by a median factor of 10, and by up to 10⁵. The other 14 were off by a median factor of about 6,000, and by up to 10¹⁰ or more, nearly all too low, as were all 7 at attractive centres.", "barriers": "Missed. The cross-sections' own had a value for only 11, which missed by 0.02 eV on average, or as much as their size. Of the 16 classical barriers on the curves, 8 were under 0.1 eV, and the rest were 0.12 to 2.3 eV. So a high barrier or a small cross-section here doesn't show that the real capture is slow."}, "known_error": "A random sample, of 69 levels of 25 defects, was repeated in HSE06 in a cell about twice as large, at one k-point. In gaps over 2 eV the levels moved by 0.3% of the gap on average, the relaxation energies by 1.5% of their mean and the barriers by 5% of theirs. In narrower gaps those were 1.3%, 7% and 27%, the last mostly in a few cases. Cross-sections typically moved under twofold, but at worst by over 10⁵ (in Ge). By the later, fuller set of those repeats, about one in nine distances between the minima, and one in seven Huang–Rhys factors, moved by 10% or more. Searching 26 crossings in all coordinates changed their barriers by about 20% of their mean, and lowered 5 by over 0.1 eV. In a small cell, VASP's HSE06 repeated 172 sums of the two relaxation energies to 0.3% of their mean in the wider gaps, and to 0.5% in the narrower. In one more it ended in another electronic state, and was 55% higher. A barrier that rests on an extended curve is rough. Searching 61 defects again, with three times the random moves, found a lower state at 7 of their 183 stable charges (4%).", "definitions": "Q is the mass-weighted distance along the straight line from the higher charge's minimum (x = 0) to the lower's (x = 1). A charge's relaxation energy is its energy at the other's structure above its own minimum. Its phonon energy is from the cell's curvature along Q about that minimum, and its Huang–Rhys factor counts the phonons in its relaxation. A barrier on the curves is the least classical energy at which the two states meet, with the carrier at its band's edge. Tunnelling or a crossing off the line can make a real activation energy far lower, and a repulsive centre's field adds to it. Marcus's is (released − λ)²/4λ, for the mean relaxation energy λ, where the two are within twofold. A capture is inverted if it releases more than the final charge's relaxation energy. Light's energies are vertical ones, between the level and that band's edge. They're given where they lie in the gap and both charges keep the carrier on the defect, and don't show that it glows. A width is at half height, for a Gaussian. It takes one vibration along the line for all those in the cell, and so is narrower than they would give wherever soft and stiff ones both take part. A cross-section is for direct capture by many phonons alone, into one final structure, and is the coefficient over √(3kT/m), with the density-of-states mass. It leaves out capture through excited or hydrogen-like states, other vibrations, Auger capture and light, so a real one can be far larger. The carrier is taken to be in its band, though many oxides trap holes by themselves. A host's atom between the sites, with an empty site beside it, has sometimes just swung aside by about 1 Å, with its bonds whole. A small v is a vacancy.", "notes_with_values_in_HSE06_unless_they_name_another_method": ["Some of these results are doubtful; see the notes after them."], "band_gap_eV": {"HSE06": 8.11, "DD-r²SCAN": 10.15, "HISS": 9.45, "r²SCAN": 7.15}, "level_above_valence_band_eV": {"HSE06": 7.91, "DD-r²SCAN": 9.25, "HISS": 8.8, "r²SCAN": 6.99}, "distance_between_the_minima_u½Å": {"HSE06": 4.7, "DD-r²SCAN": 4.77, "HISS": 4.65, "r²SCAN": 4.79}, "longest_move_of_an_atom_Å": {"HSE06": 0.38, "DD-r²SCAN": 0.39, "HISS": 0.38, "r²SCAN": 0.39}, "part_of_each_relaxation_energy_from_ions_beyond_the_cell_eV": 0.39, "states": [{"charge": -1, "net_spin_μB": 1, "structure_in_HSE06": "One Zn lies on a 6-fold site of Al, with 6 O at 1.93 to 2.23 Å. One Zr lies on a 6-fold site of Al, with 6 O at 2.04 to 2.15 Å. Those two atoms are 2.86 Å apart.", "relaxation_energy_eV": {"HSE06": 1.69, "DD-r²SCAN": 1.84, "HISS": 1.84, "r²SCAN": 1.56}, "phonon_energy_meV": {"HSE06": 34, "DD-r²SCAN": 34, "HISS": 35, "r²SCAN": 32}, "Huang_Rhys_factor": {"HSE06": 42.0, "DD-r²SCAN": 46.0, "HISS": 45.0, "r²SCAN": 40.0}}, {"charge": -2, "net_spin_μB": 0, "structure_in_HSE06": "One Zn lies on a 6-fold site of Al, with 3 O at 1.97 Å and 1 Zr at 2.53 Å. One Zr lies 0.37 Å from a 6-fold site of Al, with 6 O at 2.06 to 2.21 Å and 1 Zn at 2.53 Å. Those two atoms are 2.53 Å apart.", "relaxation_is_a_rough_one_from_an_extended_curve_in": "r²SCAN", "relaxation_energy_eV": {"HSE06": 1.68, "DD-r²SCAN": 1.83, "HISS": 1.74, "r²SCAN": 2.22}, "phonon_energy_meV": {"HSE06": 38, "DD-r²SCAN": 38, "HISS": 39, "r²SCAN": 37}, "Huang_Rhys_factor": {"HSE06": 38.0, "DD-r²SCAN": 42.0, "HISS": 38.0, "r²SCAN": 54.0}}], "electron_capture": {"reaction": "Zn_Al–Zr_Al(-1) + e⁻ → Zn_Al–Zr_Al(-2)", "centre": "repulsive", "energy_released_eV": {"HSE06": 0.21, "DD-r²SCAN": 0.9, "HISS": 0.65, "r²SCAN": 0.17}, "barrier_rests_on_an_extended_curve_in": "DD-r²SCAN and HISS", "Marcus's_barrier_eV": {"HSE06": 0.33, "DD-r²SCAN": 0.12, "HISS": 0.18, "r²SCAN": 0.39}, "absorbed_light_that_frees_the_carrier_eV": {"HSE06": 1.9, "DD-r²SCAN": 2.74, "HISS": 2.49, "r²SCAN": 1.72}, "direct_multiphonon_cross_section_at_300_K_cm²": {"HSE06": 4.7e-24, "DD-r²SCAN": 7.1e-21, "HISS": 2.7e-22, "r²SCAN": 2.5e-23}, "its_range_among_the_hybrids_in_decades": 3.2, "in_HSE06": {"coupling_eV_per_u½Å": 0.054, "coupling_taken_at": "Zn_Al–Zr_Al(-2)", "Sommerfeld_factor_at_300_K": 0.011, "coefficient_at_300_K_cm³_per_s": 8.8e-17, "cross_section_cm²": {"150 K": "under 1e-24", "450 K": 1.5e-21}}}, "hole_capture": {"reaction": "Zn_Al–Zr_Al(-2) + h⁺ → Zn_Al–Zr_Al(-1)", "centre": "attractive", "energy_released_eV": {"HSE06": 7.91, "DD-r²SCAN": 9.25, "HISS": 8.8, "r²SCAN": 6.99}, "barrier_on_the_curves_eV": {"HSE06": "over 2.5", "DD-r²SCAN": "over 2.5", "HISS": "over 2.5", "r²SCAN": "over 2.5"}, "Marcus's_barrier_eV": {"HSE06": "over 2.5", "DD-r²SCAN": "over 2.5", "HISS": "over 2.5", "r²SCAN": "over 2.5"}, "emitted_light_eV": {"HSE06": 6.21, "DD-r²SCAN": 7.41, "HISS": 6.95, "r²SCAN": 5.43}, "its_width_at_0_K_eV": {"HSE06": 0.62, "DD-r²SCAN": 0.63, "HISS": 0.63, "r²SCAN": 0.61}, "doubts_on_the_cross_section": "In HSE06 the capture releases over three times its relaxation energy, where one vibration gives far too little, and other routes usually take over. An attractive centre often captures much faster through its hydrogen-like states.", "direct_multiphonon_cross_section_at_300_K_cm²": {"HSE06": "under 1e-24", "DD-r²SCAN": "under 1e-24", "HISS": "under 1e-24", "r²SCAN": "under 1e-24"}, "in_HSE06": {"coupling_eV_per_u½Å": 0.034, "coupling_taken_at": "Zn_Al–Zr_Al(-2)", "Sommerfeld_factor_at_300_K": 31.0}}, "agreement_between_methods": {"the_level_lies": {"in the gap's upper half": "HSE06, DD-r²SCAN, HISS and r²SCAN"}, "the_lower_barrier_on_the_curves_is": {"the electron's": "HSE06, DD-r²SCAN, HISS and r²SCAN"}, "the_electron's_capture_is": {"not inverted": "HSE06, DD-r²SCAN, HISS and r²SCAN"}, "the_hole's_capture_is": {"inverted": "HSE06, DD-r²SCAN, HISS and r²SCAN"}, "range_of_λ_among_the_hybrids_as_percent_of_its_mean": 8}, "atoms_in_HSE06": {"orbital_that_takes_the_carrier": "By Löwdin's projections at x = 0.5 and one k-point, which can make like atoms differ, it has 61% on Zr1 (mostly d) and 11% on Zn1 (mostly s), and 3% on the half of the atoms that is furthest from the defect.", "bonds_and_near_distances_that_change_most_Å_from_-1_to_-2": ["O9–Zn1 2.222 → 2.593", "O6–Zn1 2.223 → 2.593", "O8–Zn1 2.230 → 2.593", "O4–Zr1 2.038 → 2.207", "O5–Zr1 2.097 → 2.207", "O9–Zr1 2.155 → 2.056"], "columns": "atom | place at x = 0, in Å from the defect's middle | move to x = 1, in Å | moments at x = 0 and 1, in μB | Bader charges likewise", "nearest_atoms": ["Zn1 | -0.01 -0.01 1.43 | 0.01 -0.01 0.04 | 0.01 0.00 | 1.37 0.74", "Zr1 | 0.01 0.01 -1.43 | -0.01 -0.03 0.38 | 0.69 0.00 | 2.19 2.11", "O1 | -0.79 1.61 2.12 | -0.01 0.04 0.02 | 0.00 0.00 | -1.64 -1.66", "O2 | -1.02 -1.52 2.12 | -0.03 -0.03 0.03 | 0.00 0.00 | -1.64 -1.66", "O3 | 1.80 -0.15 2.12 | 0.05 -0.01 0.03 | 0.00 0.00 | -1.64 -1.66", "O4 | -1.03 1.52 -2.32 | -0.01 -0.04 0.04 | 0.01 0.00 | -1.64 -1.68", "O5 | 1.91 0.11 -2.32 | -0.09 0.02 0.03 | 0.05 0.00 | -1.68 -1.68", "O6 | 0.78 -1.43 -0.10 | 0.21 -0.22 -0.19 | 0.00 0.00 | -1.60 -1.62", "O7 | -0.83 -1.71 -2.31 | 0.05 0.04 0.03 | 0.04 0.00 | -1.67 -1.67", "O8 | 0.88 1.39 -0.05 | 0.04 0.26 -0.23 | 0.03 0.00 | -1.61 -1.62", "O9 | -1.66 0.00 -0.07 | -0.25 -0.06 -0.22 | 0.04 0.00 | -1.61 -1.62"]}, "curves_in_HSE06": {"columns": "x | Q in u½Å | the cell's energy in eV above its own minimum, of Zn_Al–Zr_Al(-1) | of Zn_Al–Zr_Al(-2). Brackets mark a point that the curve leaves out, as one charge's electrons are changing their state there or before it, and a dash one that wasn't obtained.", "points": ["-0.77 | -3.60 | 2.619 | (3.954)", "-0.58 | -2.71 | 1.411 | (2.756)", "-0.39 | -1.81 | 0.604 | (1.951)", "-0.31 | -1.44 | 0.371 | (1.717)", "0.00 | 0.00 | 0.000 | (1.289)", "0.25 | 1.18 | 0.138 | (1.153)", "0.50 | 2.35 | 0.346 | 0.704", "0.75 | 3.53 | 0.680 | 0.210", "1.00 | 4.70 | 1.299 | 0.000", "1.21 | 5.70 | 2.142 | 0.182", "1.38 | 6.49 | 3.059 | 0.614", "1.57 | 7.36 | 4.332 | 1.410", "1.76 | 8.26 | 5.959 | 2.608"]}, "host_crystal": {"primitive_cell_Å": ["-4.7596 0.0000 0.0000", "2.3798 -4.1219 0.0000", "-2.3798 1.3740 4.3321"], "supercell_matrix": [[-2, -3, -1], [0, 2, -1], [3, 0, -1]], "nearest_image_Å": 12.7, "means_over_directions_in_r²SCAN": {"optical_permittivity": 3.1, "static_permittivity": 10.1, "mean_longitudinal_optical_phonon_meV": 108}, "masses_of_one_band_and_valley_in_HSE06": {"electron": {"density_of_states": 0.38, "harmonic_mean": 0.38}, "hole": {"density_of_states": 2.1, "harmonic_mean": 0.9}}}, "notes_on_the_results": {"notes_with_values_in_HSE06_unless_they_name_another_method": ["This Zn_Al–Zr_Al(-1) lies 0.08 eV above the lowest that was found at that charge, and so is metastable. The level between the two charges' lowest states is at 7.72 eV from the valence band's edge.", "This Zn_Al–Zr_Al(-2) lies 0.27 eV above the lowest that was found at that charge, which is no longer the defect as it's named. The level between the two charges' lowest states is at 7.72 eV from the valence band's edge.", "Zn_Al–Zr_Al(-2) is never the lowest charge among the forms that keep its name (a negative U), by at least 0.12 eV: -1 and -3 are equal at 7.87 eV from the valence band's edge.", "At the other charge's structure Zn_Al–Zr_Al(-2) has a lower electronic state than the one whose values are given: by 0.58 eV in HSE06 (net spin 2 μB), 0.92 eV in DD-r²SCAN (net spin 2 μB) and 0.73 eV in HISS (net spin 2 μB).", "In the search for starts this pair at -2 lay above its separated parts at every Fermi level, so there it isn't bound, and would last only while they can't move.", "In HSE06, DD-r²SCAN and HISS the carrier changes its orbital on the defect between the minima. The curves keep to one orbital, so barriers beyond that change are less sure."]}, "run_times": ["HSE06 relaxation and search for lower electronic states in our DFT code, 4 runs (190 atoms): 26 to 81 s each on one H100.", "HSE06 in our DFT code: both charges' relaxations, the points of both curves, and the searches for lower electronic states (190 atoms): 301 s on one H100.", "HSE06 relaxation of the perfect supercell, and band edges in the primitive cell, in our DFT code (190 atoms): 22 s on one H200.", "HSE06 electron–phonon couplings with the band edges in our DFT code (190 atoms): 49 s on one H100.", "DD-r²SCAN in our DFT code: both charges' relaxations, the points of both curves, and the searches for lower electronic states (190 atoms): 388 s on one H100.", "DD-r²SCAN relaxation of the perfect supercell, and band edges in the primitive cell, in our DFT code (190 atoms): 14 s on one H200.", "HISS in our DFT code: both charges' relaxations, the points of both curves, and the searches for lower electronic states (190 atoms): 395 s on one H100.", "HISS relaxation of the perfect supercell, and band edges in the primitive cell, in our DFT code (190 atoms): 28 s on one H200.", "r²SCAN in our DFT code: both charges' relaxations, the points of both curves, and the searches for lower electronic states (190 atoms): 1,711 s on 32 vCPUs (AMD EPYC 9755).", "r²SCAN relaxation of the perfect supercell, and band edges in the primitive cell, in our DFT code (190 atoms): 12 s on 32 vCPUs (AMD EPYC)."]}